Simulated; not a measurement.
{"formula": "K2U3N6", "space_group": "C2/m", "property": "magnetic ground state among collinear orders", "method": {"name": "r²SCAN", "program": "dft", "known_error": "On compounds of Ce, Yb and the actinides in our tests, it told rightly whether a magnet has a net moment or is an antiferromagnet in 29 of 41, and gave moments to 30 of 43 that have no magnetic order. Its competing phases and elements may have used any of our builds. Put on one zero, their energies agreed within 0.13 meV per atom in nine of ten, but about one magnetic run in fifty ended in another state."}, "notes": ["The moments are spins alone, and a site's is that within a sphere whose radius is about 0.4 of its atom's shortest bond.", "A label such as U2 counts that element's sites, in the structure's order.", "The values with spin–orbit coupling rest on a further run, with no atom moved and the spins started along c. All the others leave it out. A small change in an actinide's spin doesn't show that the coupling matters little.", "A partly filled 5f shell has several states in r²SCAN, and a calculation can end in one that is up to 0.1 eV per atom above the lowest, with another gap and another ranking of the magnetic orders. In our tests against measurement, r²SCAN bound U₂N₃ too strongly, by 0.12 to 0.15 eV per atom, though it had UN's formation energy right.", "The moments on uranium are the spins alone, without the orbital moment, which opposes the spin and is usually as large or larger. The real moments on uranium, and their order, may be quite different, or they may vanish.", "r²SCAN puts the filled 5f levels of uranium too high and the empty ones too low, so the real gap may be much wider than r²SCAN's.", "The ground state's two gaps alone don't show whether spin–orbit coupling has inverted the bands.", "With spin–orbit coupling a gap in r²SCAN is usually too narrow, unless the bands are inverted, so it needn't be nearer the real one than the gap without."], "caution": "Some of these results are doubtful; see the notes after them.", "structure": {"cell": {"a": 6.07, "b": 10.587, "c": 6.747, "beta": 106.88}, "sites": [["K", "4g", 0, 0.1666, 0], ["U", "2c", 0, 0, 0.5], ["U", "4h", 0, 0.333, 0.5], ["N", "4i", 0.2655, 0, 0.352], ["N", "8j", 0.2108, 0.1674, 0.6504]], "relaxed_in": "r²SCAN", "starting_structure": "a calculated one from the Alexandria database"}, "values": {"magnetic_order": "antiferromagnetic", "kind_of_order_is_decided_in_this_method": true, "net_moment_μB_per_formula_unit": 0.0, "site_moments_μB": {"U2": [0.9, -0.9]}, "with_spin_orbit": {"sizes_of_spin_moments_μB": {"U": {"from": 0.0, "to": 0.77}}}, "without_it_on_the_same_k_points": {"sizes_of_spin_moments_μB": {"U": {"from": 0.0, "to": 0.9}}}, "list_of_orders": [{"order": "spins opposed in all of the U2–U2 pairs at 3.51 Å, all at 3.54 Å, all at 6.75 Å and none at 6.78 Å", "energy_meV_per_magnetic_atom": -10.0}, {"order": "the ground state's order (spins opposed in all of the U2–U2 pairs at 3.51 Å, all at 3.54 Å, none at 6.75 Å and all at 6.78 Å)", "energy_meV_per_magnetic_atom": -9.9}, {"order": "spins opposed in half of the U2–U2 pairs at 3.51 Å, all at 3.54 Å, all at 6.75 Å and half at 6.78 Å", "energy_meV_per_magnetic_atom": -7.1}, {"order": "spins opposed in half of the U2–U2 pairs at 3.51 Å, all at 3.54 Å, none at 6.75 Å and half at 6.78 Å", "energy_meV_per_magnetic_atom": -7.0}, {"order": "parallel spins", "energy_meV_per_magnetic_atom": 0}]}, "ground_state": {"method": "r²SCAN", "program": "dft", "energy_above_hull_meV_per_atom": 47}, "notes_on_the_results": {"notes": ["By their coarse meshes of k-points, the list's energies can be several meV off.", "Spins are opposed in all of the U2–U2 pairs at 3.51 Å and in all at 3.54 Å. The spins form alternating (010) layers, 1.8 to 3.5 Å apart.", "This is the lowest state found from 13 collinear starts. The list's distances and energies, per magnetic atom, are from rougher runs with fewer k-points, on the structure relaxed from parallel spins. With the full k-points, and relaxed only where that promised a gain, this state lies 9.8 meV per magnetic atom below parallel spins. Relaxing this order promised next to no gain, so its structure is the one to which the parallel start relaxed. The order that is lowest in the list has no final run to set against this one, so the pattern of the opposed spins is in doubt. The list leaves out further states, from −6.8 up. The atoms that count as magnetic here are 2/3 of the U."]}}